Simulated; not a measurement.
{"formula": "GdRhPO", "space_group": "P4/nmm", "property": "relaxed structure and formation energy", "method": {"name": "r²SCAN", "program": "dft", "known_error": "On compounds other than oxides and halides in our tests, it missed measured formation enthalpies by 0.06 eV per atom and volumes by 1.6% on average. Its competing phases and elements may have used any of our builds. Put on one zero, their energies agreed within 0.13 meV per atom in nine of ten, but about one magnetic run in fifty ended in another state."}, "notes": ["A learned potential took the relaxation's first steps, and DFT finished it. No distortion of lower symmetry was looked for, except any that an order of spins or orbitals brings, so the crystal may be unstable against one.", "The hull is built from a list of measured and predicted phases of these elements, in the same method. Most of those were relaxed by a learned potential and then loosely by DFT, which in a few left the potential's cell as it was.", "In our tests the cohesive energies of 22 transition metals missed by 0.4 eV per atom on average, and a compound carries its elements' errors in proportion.", "The states at the Fermi level are averaged over about 0.1 eV.", "Our list of phases has no other structure of this formula, so none was compared.", "r²SCAN can choose the wrong magnetic order in a metal."], "caution": "Some of these results are doubtful; see the notes after them.", "structure": {"origin_choice": 2, "cell": {"a": 3.962, "c": 8.121}, "sites": [["Gd", "2c", 0.25, 0.25, 0.3619], ["Rh", "2a", 0.75, 0.25, 0], ["P", "2c", 0.25, 0.25, 0.8471], ["O", "2b", 0.75, 0.25, 0.5]], "relaxed_in": "r²SCAN", "before_relaxation": {"source": "a calculated one from the Open Quantum Materials Database", "space_group": "P4/nmm", "origin_choice": 2, "cell": {"a": 3.965, "c": 8.073}, "sites": [["Gd", "2c", 0.25, 0.25, 0.3616], ["Rh", "2a", 0.75, 0.25, 0], ["P", "2c", 0.25, 0.25, 0.8419], ["O", "2b", 0.75, 0.25, 0.5]]}}, "values": {"formation_energy_eV_per_atom": -2.21, "energy_above_hull_meV_per_atom": 0, "cohesive_energy_eV_per_atom": 6.13, "band_gap_eV": 0.0, "states_at_fermi_level_per_eV_per_atom": 0.38, "unenhanced_sommerfeld_coefficient_mJ_per_K2_per_mol_of_atoms": 0.89, "density_g_per_cm3": 8.0, "volume_Å3_per_atom": 15.94, "magnetic_order": "antiferromagnetic", "kind_of_order_is_decided_in_this_method": false, "net_moment_μB_per_formula_unit": 0.0, "dimensions_of_bonding": 3, "is_polar": false, "nearest_neighbours_Å": {"Gd–O": 2.28, "Rh–P": 2.34}, "neighbours": {"Gd": "4 O at 2.28 Å and 4 P at 3.28 Å", "Rh": "4 P at 2.34 Å and 4 Rh at 2.80 Å [RhP₄ tetrahedron, angles 106 to 116°]", "P": "4 Rh at 2.34 Å and 4 Gd at 3.28 Å", "O": "4 Gd at 2.28 Å"}, "shortest_distances_of_other_pairs_Å": {"Gd–Rh": 3.54, "Gd–Gd": 3.59}, "lowest_mixture_of_other_formulas": [{"formula": "Gd2O3", "space_group": "Ia-3", "share_of_atoms": 0.417, "formation_energy_eV_per_atom": -3.722, "structure_is_from": "the Materials Project"}, {"formula": "Rh2P", "space_group": "Fm-3m", "share_of_atoms": 0.333, "formation_energy_eV_per_atom": -0.844, "structure_is_from": "the Materials Project"}, {"formula": "GdP", "space_group": "Fm-3m", "share_of_atoms": 0.167, "formation_energy_eV_per_atom": -1.79, "structure_is_from": "the Materials Project"}, {"formula": "RhP2", "space_group": "P2_1/c", "share_of_atoms": 0.083, "formation_energy_eV_per_atom": -0.741, "structure_is_from": "the Materials Project"}], "energy_above_that_mixture_meV_per_atom": -18}, "notes_on_the_results": {"notes": ["Through its 4 P and 4 O, Gd shares faces with 4 Gd, edges with 4 Gd and 4 Rh, and corners with 4 Gd and 8 Rh. Through its 4 P, Rh shares edges with 4 Gd and 4 Rh, and corners with 8 Gd and 4 Rh (Rh–P–Rh 116°).", "The formation energy is relative to ferromagnetic hcp Gd, fcc Rh, black P (measured enthalpies usually start from red P or else from white P, which lies higher) and O₂ molecules.", "The relaxed crystal is itself among the listed phases, one from OQMD.", "The magnetic order is undecided, since the lowest states are too close to rank with confidence."]}, "run_times": {"relaxation_and_ground_state": ["The learned potential PET-OMat, first guess at the structure, which DFT may not use (8 atoms): 10 s on 4 vCPUs (AMD EPYC).", "r²SCAN single point, 8 runs (8 atoms, spin-polarised): from 10 s (64 k-points) to 41 s (784 k-points) on 4 vCPUs (Intel Xeon), summing to 3.0 min.", "r²SCAN single point, 6 runs (16 atoms, spin-polarised): from 10 s to 32 s (both of those: 392 k-points) on 16 vCPUs (Intel Xeon), summing to 1.8 min.", "r²SCAN relaxation, 2 runs (8 atoms, spin-polarised): 24 s (648 k-points, 5 steps) and 30 s (294 k-points, 11 steps) on 16 vCPUs (Intel Xeon).", "r²SCAN single point with band energies (16 atoms, 392 k-points, bands at 111 k-points, spin-polarised): 56 s on 16 vCPUs (Intel Xeon).", "Together these used 71 vCPU-minutes."]}}